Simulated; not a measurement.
{"formula": "Li2BaGeS4", "space_group": "I-42m", "property": "orbital make-up of the electronic states", "method": {"name": "r²SCAN, with Löwdin's projections of the states", "program": "our DFT code", "known_error": "In our tests on 61 crystals, our DFT code and VASP agreed within 0.05 eV on a centre and 1 point on a share nine times in ten, but another choice of orbitals often changes a share by 10 to 60% of itself, and typically moves a centre by 0.1 eV, or by 0.3 for an early metal's d and 0.7 for a metal's p."}, "notes": ["Our DFT code projects the states on free atoms' orbitals, made orthogonal by Löwdin's method, and our own script averages over energy, so counts and shares are approximate.", "A shell's centre is the mean energy of the middle 80% of its filled states, over all its element's atoms, and its marks are the means around their 10% and 90% points. Its count includes its share of the bonds, so a formally empty shell has one too.", "Energies are from the valence-band top, and states are counted down to −17 eV. A shell may have gaps between its marks, so its centre is a mean and needn't be a level. Weight in a distant band can pull a mark far out, and the centre too.", "The shares of the highest filled and the lowest empty state are means over any states that are degenerate with them. Those within 0.3 eV can differ, since a flatter band nearby can outweigh that state.", "The rest of the states lies in shells that aren't named, such as most elements' outer s, or in no orbital, as between the atoms. Most metals' empty p shells aren't projected on, so their neighbours' counts and shares take in part of that weight.", "The empty d shell of Ba is projected on for the shares, and not for the counts.", "The d shell of Ba is wide enough to take in part of the neighbours' states, so its weight in the filled states can be too high.", "These states are calculated without spin–orbit coupling, which would split Ba 5p.", "The remaining notes are on the crystal's structure and ground state.", "The gap in r²SCAN is typically 20 to 30% too narrow, by our tests."], "structure": {"cell": {"a": 6.667, "c": 8.141}, "sites": [["Li", "4d", 0, 0.5, 0.25], ["Ba", "2a", 0, 0, 0], ["Ge", "2b", 0, 0, 0.5], ["S", "8i", 0.1916, 0.1916, 0.3415]], "relaxed_in": "r²SCAN", "starting_structure": "a calculated one, made by putting other elements into a structure from the Materials Project or the Crystallography Open Database and relaxing it with the learned potential PET-OMat"}, "values": {"filled_shells": {"Ba 5p": {"electrons_per_atom": 6.0, "centre_eV": -11.69, "lower_mark_eV": -12.4, "upper_mark_eV": -11.0}, "Ge 4s": {"electrons_per_atom": 1.2, "centre_eV": -9.56, "lower_mark_eV": -13.5, "upper_mark_eV": -6.6}, "Ge 4p": {"electrons_per_atom": 2.2, "centre_eV": null, "lower_mark_eV": null, "upper_mark_eV": -2.7}, "S 3p": {"electrons_per_atom": 5.0, "centre_eV": -1.66, "lower_mark_eV": -4.1, "upper_mark_eV": -0.5}}, "shares_within_0.3_eV_of_the_valence_band_top_percent": {"S 3p": 97, "Ba 5d": 1, "the rest": 2}, "shares_within_0.3_eV_of_the_conduction_band_bottom_percent": {"S 3p": 31, "Ge 4s": 30, "Ba 5d": 29, "the rest": 10}, "shares_of_the_highest_filled_state_percent": {"S 3p": 99, "the rest": 1}, "shares_of_the_lowest_empty_state_percent": {"Ba 5d": 32, "Ge 4s": 30, "S 3p": 28, "the rest": 9}}, "ground_state": {"method": "r²SCAN", "program": "our DFT code", "energy_above_hull_meV_per_atom": 0, "magnetic_order": "none"}, "notes_on_the_results": {"notes": ["Part of Ge 4p lies far down, among the s bands, which pull its lower mark down to −12.1 eV, and can pull its centre too, which comes out at −5.86 eV, so neither is given as a value.", "The highest energy at which Ba 5p holds most of the states is −10.83 eV, and the next band begins 4.05 eV above that."]}, "run_times": {"this_property": ["Our DFT code, r²SCAN single point with density of states, 2 runs (8 atoms, 6×6×6 k-mesh, 12×12×12 k-mesh for the density of states): 13 to 20 s each on 16 vCPUs.", "Of these, the runs added for the analysis of the shells (methods run: r²SCAN) used 5.3 vCPU-minutes.", "Of these, the runs added for the analysis of the band edges (methods run: r²SCAN) used 3.5 vCPU-minutes.", "A calculation may also rest on runs that weren't added for it."]}}